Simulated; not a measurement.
{"formula": "TiCuZn2", "space_group": "F-43m", "property": "plasma frequency and Fermi velocity", "method": {"name": "r²SCAN", "program": "The DFT code and BoltzTraP2 26.3.1", "known_error": "In our tests on 28 metals, its plasma frequencies missed the measured ones by 13% in the median and were mostly too high, most of all in the magnets Fe and FeSn, at 1.7 and 2.6 times the measured."}, "notes": ["BoltzTraP2 interpolated the bands from 145 irreducible k-points. The sums over the Fermi surface are at 300 K, without spin–orbit coupling. The plasma frequency is Drude's, unscreened. All electrons are taken to have one mean free path λ, which isn't calculated. Correlations that make electrons heavier are left out."], "values": {"plasma_frequency_eV": 4.71, "rms_fermi_velocity_1e5_m_per_s": 5.16, "resistivity_times_mean_free_path_1e-16_ohm_m2": 11.6}, "structure": {"cell": {"a": 6.021}, "sites": [["Ti", "4a", 0, 0, 0], ["Cu", "4c", 0.25, 0.25, 0.25], ["Zn", "4b", 0.5, 0.5, 0.5], ["Zn", "4d", 0.75, 0.75, 0.75]], "relaxed_in": "r²SCAN", "starting_structure": "a calculated one from the Open Quantum Materials Database"}, "ground_state": {"method": "r²SCAN", "program": "dft", "energy_above_hull_meV_per_atom": 52, "magnetic_order": "none"}, "notes_on_the_results": {"notes": ["On their own k-mesh, these sums have 0.43 states per eV and atom at the Fermi level."]}, "run_times": {"this_property": ["r²SCAN single point with band energies, 3 runs (4 atoms, 9×9×9 k-mesh): from 4 s (bands at 56 k-points) to 15 s (bands at 320 k-points) on 4 vCPUs, summing to 28 s.", "BoltzTraP2, band interpolation and Boltzmann transport, 2 runs (4 atoms, 3 bands): 9 s (56 irreducible k-points) and 9 s (145 irreducible k-points) on 4 vCPUs (Intel Xeon).", "Together these used 3.1 vCPU-minutes."]}}